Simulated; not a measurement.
{"formula": "Cs2Co2PaO6", "space_group": "P2_1/m", "property": "orbital make-up of the electronic states", "method": {"name": "r²SCAN+U (U = 2.3 eV on Co), with Löwdin's projections of the states", "program": "our DFT code", "known_error": "In our tests on eleven compounds of Cr to Ni, VASP's U, which acts on other orbitals than our DFT code's, gave the d states 1 to 9 points more of the valence edge, in one made the lowest empty state another band's, and moved the d states' centre up by up to 0.4 eV and the anion's p down by up to 0.6 in the five where those were compared, while another choice of orbitals often changes a share by 10 to 60% of itself."}, "notes": ["Our DFT code projects the states on free atoms' orbitals, made orthogonal by Löwdin's method, and our own script averages over energy, so counts and shares are approximate.", "A shell's centre is the mean energy of the middle 80% of its filled states, over all its element's atoms, and its marks are the means around their 10% and 90% points. Its count includes its share of the bonds, so a formally empty shell has one too.", "What a shell has below the lowest energy that is counted, as in the 2s bands of N, O and F, is left out, so its count can be short.", "Energies are from the valence-band top, and states are counted down to −12 eV, or −17 for Cs 5p. A shell may have gaps between its marks, so its centre is a mean and needn't be a level. Weight in a distant band can pull a mark far out, and the centre too.", "The U lowers the filled states of the shell that it acts on and raises the empty ones, so these figures depend on its size.", "In reality the 5f states of Pa are much changed by spin–orbit coupling and by correlation, which are left out, so their figures are only a rough guide.", "The shares of the highest filled and the lowest empty state are means over any states that are degenerate with them. Those within 0.3 eV can differ, since a flatter band nearby can outweigh that state.", "The rest of the states lies in shells that aren't named, such as most elements' outer s, or in no orbital, as between the atoms. Most metals' empty p shells aren't projected on, so their neighbours' counts and shares take in part of that weight.", "The empty d shell of Cs isn't projected on, so the other atoms' shares take in part of that weight.", "The d shell of Pa is wide enough to take in part of the neighbours' states, so its weight in the filled states can be too high.", "These states are calculated without spin–orbit coupling, which would split Cs 5p.", "The remaining notes are on the crystal's structure and ground state.", "Few compounds of Pa have been made, so a missing competing phase is likelier than usual.", "In our tests on oxides, the gap in r²SCAN with a U missed measured ones by 0.5 eV on average, and was about as often too wide as too narrow.", "r²SCAN+U can choose the wrong magnetic order, or give one to a crystal that really has none.", "With a U, an order of the d orbitals can distort a crystal far more than it really does."], "caution": "The crystal's structure or ground state is in some doubt; see the notes after the results.", "structure": {"cell": {"a": 7.311, "b": 6.125, "c": 9.542, "beta": 101.76}, "sites": [["Cs", "2e", 0.171, 0.25, 0.0354], ["Cs", "2e", 0.3208, 0.25, 0.4598], ["Co", "2e", 0.5595, 0.25, 0.8444], ["Co", "2e", 0.9393, 0.25, 0.6466], ["Pa", "2e", 0.7533, 0.25, 0.2511], ["O", "2e", 0.719, 0.25, 0.0107], ["O", "2e", 0.766, 0.25, 0.4781], ["O", "4f", 0.0437, 0.5029, 0.7415], ["O", "4f", 0.4761, 0.5013, 0.7649]], "relaxed_in": "r²SCAN+U (U = 2.3 eV on Co)", "starting_structure": "a calculated one from the Alexandria database"}, "values": {"filled_shells": {"Cs 5p": {"electrons_per_atom": 5.9, "centre_eV": -7.54, "lower_mark_eV": -7.9, "upper_mark_eV": -6.6}, "Co 3d": {"electrons_per_atom": 7.0, "centre_eV": -3.99, "lower_mark_eV": -6.8, "upper_mark_eV": -0.7}, "Pa 6d": {"electrons_per_atom": 1.7, "centre_eV": -3.62, "lower_mark_eV": -6.5, "upper_mark_eV": -1.9}, "Pa 5f": {"electrons_per_atom": 1.5, "centre_eV": -2.36, "lower_mark_eV": -4.0, "upper_mark_eV": -0.9}, "O 2p": {"electrons_per_atom": 4.9, "centre_eV": -2.67, "lower_mark_eV": -4.9, "upper_mark_eV": -1.1}}, "shares_within_0.3_eV_of_the_valence_band_top_percent": {"Co 3d": 55, "O 2p": 37, "Pa 5f": 3, "Pa 6d": 1, "the rest": 5}, "shares_within_0.3_eV_of_the_conduction_band_bottom_percent": {"Co 3d": 73, "O 2p": 16, "Pa 5f": 7, "Pa 6d": 2, "the rest": 2}, "shares_of_the_highest_filled_state_percent": {"O 2p": 48, "Co 3d": 46, "Pa 5f": 2, "the rest": 3}, "shares_of_the_lowest_empty_state_percent": {"Co 3d": 72, "O 2p": 13, "Pa 5f": 8, "Pa 6d": 4, "the rest": 2}, "other_spins_edge_below_the_valence_band_top_eV": 0.29, "other_spins_edge_above_the_conduction_band_bottom_eV": 1.33, "top_and_bottom_have_opposite_spins": true}, "ground_state": {"method": "r²SCAN+U", "program": "our DFT code", "energy_above_hull_meV_per_atom": 79, "magnetic_order": "ferrimagnetic"}, "notes_on_the_results": {"notes": ["The highest energy at which Cs 5p holds most of the states is −7.08 eV, and the next band begins 0.10 eV above that.", "The remaining notes are on the crystal's structure and ground state.", "The crystal's relaxation began in space group R-3m with 11 atoms in the primitive cell, and didn't keep that symmetry.", "The electrons with a U may settle in several states, and this is the lowest that a search found in this cell."]}, "run_times": {"this_property": ["Our DFT code, r²SCAN+U single point with density of states (22 atoms, 48 k-points, 432-point k-mesh for the density of states, spin-polarised): 6.2 min on 16 vCPUs (Intel Xeon)."]}}